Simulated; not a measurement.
{"formula": "CsTc(SO4)2", "space_group": "P-3", "property": "Bader charges", "method": {"name": "r²SCAN, with Bader's analysis of the density", "program": "our DFT code", "known_error": "In our tests on over 100 crystals, our DFT code's and VASP's mean charges of an element differed by 0.01 e in the median, and by about 0.3 e at most, in perchlorates, where our DFT code's match a calculation with all the electrons."}, "notes": ["Sites are numbered by element in the order of the structure's list, and are given only where an element's atoms differ by 0.05 e or more.", "A Bader charge is not an oxidation state: in a salt it's usually smaller, and in an alloy it also counts how the atoms share the space.", "Our own script averages the atoms' charges, and gives any maximum of the density on a bond between two like atoms of a non-metal or metalloid to those atoms.", "The remaining notes are on the crystal's structure and ground state.", "r²SCAN can choose the wrong magnetic order, or give one to a crystal that really has none."], "caution": "The crystal's structure or ground state is in some doubt; see the notes after the results.", "values": {"mean_charges_e": {"Cs": 0.93, "Tc": 1.91, "S": 4.07, "O": -1.37}, "charges_of_unlike_sites_e": {"O1": -1.43, "O2": -1.36}, "mean_basin_volumes_Å3": {"Cs": 36.1, "Tc": 12.2, "S": 3.6, "O": 15.3}}, "structure": {"cell": {"a": 4.876, "c": 8.997}, "sites": [["Cs", "1a", 0, 0, 0], ["Tc", "1b", 0, 0, 0.5], ["S", "2d", "1/3", "2/3", 0.3065], ["O", "2d", "1/3", "2/3", 0.1451], ["O", "6g", 0.061, 0.3644, 0.3615]], "relaxed_in": "r²SCAN", "starting_structure": "a calculated one, made by putting other elements into a structure from the Materials Project or the Crystallography Open Database and relaxing it with the learned potential PET-OMat"}, "ground_state": {"method": "r²SCAN", "program": "our DFT code", "energy_above_hull_meV_per_atom": 21, "magnetic_order": "ferromagnetic", "kind_of_order_is_decided_in_this_method": false}, "notes_on_the_results": {"notes": ["The basins leave out 4% of the cell, where the density is under 0.001 electrons per bohr³.", "The remaining notes are on the crystal's structure and ground state.", "The magnetic order is undecided, since the lowest states are too close to rank with confidence.", "A distortion to a lower symmetry strains the crystal by up to 0.6% and shifts atoms by up to 0.09 Å, which is averaged out in the structure that is given.", "Without a U, the gap in r²SCAN of a compound with moments on an open d shell can be several times too narrow."]}, "run_times": {"this_property": ["Our DFT code, r²SCAN single point with Bader charges (12 atoms, 240 k-points, spin-polarised): 55 s on 16 vCPUs (Intel Xeon)."]}}